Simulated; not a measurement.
{"formula": "Ca10(PO4)6Se", "space_group": "P-3", "property": "elastic stiffness", "method": {"name": "r²SCAN, from the stresses under strains of about 1% with the atoms relaxed, at 0 K", "program": "dft", "known_error": "In our tests of r²SCAN on semiconductors and insulators without moments, the bulk modulus was typically 6% from the measured one (167 crystals), and the shear modulus 4%, mostly too high (57)."}, "notes": ["The constants are the independent ones, in Voigt's notation, with x along a and y in the plane of a and b.", "The first three moduli are a polycrystal's, as Hill's means of Reuss's and Voigt's bounds, and they give the sound speeds and the Debye temperature. The hydrostatic bulk modulus is a single crystal's, in the limit of zero pressure. The minimum conductivity is Cahill's estimate of what vibrations alone would carry in the same solid fully disordered, at high temperature, and isn't the crystal's.", "An elastically stable crystal can still have unstable vibrations.", "The remaining notes are on the crystal's structure and ground state.", "The gap in r²SCAN is typically 20 to 30% too narrow, by our tests."], "structure": {"cell": {"a": 9.497, "c": 6.827}, "sites": [["Ca", "2d", "1/3", "2/3", 0.0124], ["Ca", "2d", "1/3", "2/3", 0.5204], ["Ca", "6g", 0.0128, 0.2626, 0.7496], ["P", "6g", 0.029, 0.4002, 0.2511], ["O", "6g", 0.0704, 0.3069, 0.4043], ["O", "6g", 0.0993, 0.3902, 0.0525], ["O", "6g", 0.1159, 0.5838, 0.302], ["O", "6g", 0.1569, 0.6734, 0.7551], ["Se", "1a", 0, 0, 0]], "relaxed_in": "r²SCAN", "starting_structure": "a measured one from the Crystallography Open Database"}, "values": {"bulk_modulus_GPa": 89.0, "shear_modulus_GPa": 45.3, "young_modulus_GPa": 116, "poisson_ratio": 0.28, "elastically_stable": true, "elastic_constants_GPa": {"C11": 136, "C12": 49.2, "C13": 66.4, "C33": 177, "C44": 47.5, "C14": -0.8, "C15": -1.7}, "density_g_per_cm3": 3.27, "hydrostatic_bulk_modulus_GPa": 87.6, "bulk_modulus_bounds_GPa": [87.6, 90.4], "shear_modulus_bounds_GPa": [45.1, 45.5], "universal_anisotropy_index": 0.08, "bulk_over_shear_modulus": 1.96, "young_moduli_along_x_y_z_GPa": [106, 106, 129], "linear_compressibilities_along_x_y_z_per_TPa": [4.61, 4.61, 2.2], "longitudinal_sound_speed_km_per_s": 6.76, "transverse_sound_speed_km_per_s": 3.72, "mean_sound_speed_km_per_s": 4.15, "debye_temperature_K": 525, "minimum_lattice_thermal_conductivity_W_per_m_K": 1.4}, "ground_state": {"method": "r²SCAN", "program": "dft", "energy_above_hull_meV_per_atom": 0, "magnetic_order": "none"}, "run_times": {"this_property": ["r²SCAN relaxation in a fixed cell for the elastic constants, 5 runs (41 atoms, 36 k-points): from 17 s (2 steps) to 53 s (6 steps) on 16 vCPUs (AMD EPYC), summing to 3.4 min."]}}